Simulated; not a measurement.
{"formula": "Cs2Li2VTe4", "space_group": "C222", "property": "relaxed structure and formation energy", "method": {"name": "r²SCAN+rVV10", "program": "dft"}, "notes": ["A learned potential took the relaxation's first steps, and DFT finished it. No distortion of lower symmetry was looked for, except any that an order of spins or orbitals brings, so the crystal may be unstable against one.", "The values with spin–orbit coupling rest on a further run, with no atom moved and the spins started along c. All the others leave it out.", "The hull is built from a list of measured and predicted phases of these elements, in the same method. Most of those were relaxed by a learned potential and then loosely by DFT, which in a few left the potential's cell as it was.", "In our tests the cohesive energies of 22 transition metals missed by 0.4 eV per atom on average, and a compound carries its elements' errors in proportion.", "The states at the Fermi level are averaged over about 0.1 eV.", "A label such as Li1 counts that element's sites, in the structure's order.", "The formation energy is relative to bcc Cs, bcc Li, bcc V and trigonal Te.", "Our list of phases has no other structure of this formula, so none was compared.", "r²SCAN+rVV10 can give a metal moments that are too large, or that the real one lacks, and can choose the wrong order."], "caution": "Some of these results are doubtful; see the notes after them.", "values": {"formation_energy_eV_per_atom": -1.021, "energy_above_hull_meV_per_atom": 8, "cohesive_energy_eV_per_atom": 3.22, "band_gap_eV": 0.0, "states_at_fermi_level_per_eV_per_atom": 0.17, "unenhanced_sommerfeld_coefficient_mJ_per_K2_per_mol_of_atoms": 0.4, "density_g_per_cm3": 4.39, "volume_Å3_per_atom": 35.33, "magnetic_order": "ferromagnetic", "kind_of_order_is_decided_in_this_method": false, "net_moment_μB_per_formula_unit": 1.0, "formation_energy_with_spin_orbit_eV_per_atom": -1.017, "band_gap_with_spin_orbit_eV": 0.0, "states_at_fermi_level_with_spin_orbit_per_eV_per_atom": 0.18, "dimensions_of_bonding": 3, "is_polar": false, "nearest_neighbours_Å": {"V–Te": 2.57, "Li–Te": 2.75, "Cs–Te": 3.86}, "neighbours": {"Cs": "8 Te at 3.86 to 4.10 Å [CsTe₈ cube]", "Li1": "4 Te at 2.75 Å [LiTe₄ tetrahedron, angles 98 to 116°]", "Li2": "4 Te at 2.77 Å and 2 V at 3.29 Å [LiTe₄ tetrahedron, angles 98 to 117°]", "V": "4 Te at 2.57 Å and 4 Li (2 at 3.29 and 2 at 3.31 Å) [VTe₄ tetrahedron]", "Te": "1 V at 2.57 Å, 2 Li at 2.75 and 2.77 Å and 4 Cs at 3.86 to 4.10 Å"}, "lowest_mixture_of_other_formulas": [{"formula": "CsLiTe", "space_group": "P4/nmm", "share_of_atoms": 0.667, "formation_energy_eV_per_atom": -1.271, "structure_is_by_analogy": true}, {"formula": "VTe2", "space_group": "Pa-3", "share_of_atoms": 0.333, "formation_energy_eV_per_atom": -0.547, "structure_is_by_analogy": true}], "energy_above_that_mixture_meV_per_atom": 8}, "structure": {"cell": {"a": 6.617, "b": 14.596, "c": 6.586}, "sites": [["Cs", "4k", 0.25, 0.25, 0.2676], ["Li", "2a", 0, 0, 0], ["Li", "2c", 0.5, 0, 0.5], ["V", "2b", 0, 0.5, 0], ["Te", "8l", 0.2279, 0.4003, 0.7743]], "relaxed_in": "r²SCAN+rVV10", "before_relaxation": {"source": "a calculated one, made by putting other elements into a structure from the Materials Project or the Crystallography Open Database and relaxing it with the learned potential PET-OMat", "space_group": "C222", "cell": {"a": 6.662, "b": 15.257, "c": 6.644}, "sites": [["Cs", "4k", 0.25, 0.25, 0.2587], ["Li", "2a", 0, 0, 0], ["Li", "2c", 0.5, 0, 0.5], ["V", "2b", 0, 0.5, 0], ["Te", "8l", 0.2245, 0.4024, 0.7763]]}}, "notes_on_the_results": {"notes": ["Through its 4 Te, each Li shares edges with 2 V, and corners with 4 Li (Li–Te–Li 116°). Through its 4 Te, V shares edges with 4 Li. That count leaves out Cs.", "The magnetic order is undecided, since the lowest states are too close to rank with confidence.", "It has no gap, as the valence and conduction bands overlap, by at least 0.27 eV.", "With spin–orbit coupling it has no gap, as the valence and conduction bands, of both spins together, overlap by at least 0.26 eV. Without it there is none, as they overlap by at least 0.27 eV. The two overlaps come from different k-points, so a change in them needn't all be the coupling's."], "on_the_method": {"known_error": "On compounds with a large volume per atom in our tests, it missed measured formation enthalpies by 0.06 eV per atom and volumes by 1.7% on average. Its competing phases and elements may have used any of our builds. Put on one zero, their energies agreed within 0.13 meV per atom in nine of ten, but about one magnetic run in fifty ended in another state."}}, "run_times": {"relaxation_and_ground_state": ["r²SCAN+rVV10 single point, 2 runs (9 atoms): 22 s (144 k-points, light settings) and 39 s (36 k-points, spin-polarised) on 4 vCPUs (Intel Xeon).", "r²SCAN+rVV10 single point, 8 runs (spin-polarised, light settings): from 13 s (9 atoms, 160 k-points) to 45 s (18 atoms, 72 k-points) on 16 vCPUs, summing to 2.8 min.", "r²SCAN+rVV10 relaxation, 3 runs (spin-polarised): from 17 s (9 atoms, 288 k-points, 2 steps) to 60 s (18 atoms, 144 k-points, 2 steps) on 16 vCPUs, summing to 98 s.", "r²SCAN+rVV10 single point with band energies, 4 runs (9 atoms, 288 k-points, spin-polarised): from 17 s (bands at 19 k-points) to 40 s (bands at 20 k-points) on 16 vCPUs, summing to 1.8 min.", "r²SCAN+rVV10 single point with density of states (9 atoms, 72 k-points, 576-point k-mesh for the density of states, spin-polarised): 23 s on 16 vCPUs (AMD EPYC).", "r²SCAN+rVV10+SOC single point with density of states (9 atoms, 72 k-points, 576-point k-mesh for the density of states): 46 s on 16 vCPUs (AMD EPYC).", "r²SCAN+rVV10+SOC single point with band energies (9 atoms, 72 k-points, bands at 15 k-points): 68 s on 16 vCPUs (Intel Xeon).", "Together these used 2.3 vCPU-hours."]}}